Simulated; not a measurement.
{"formula": "Ni12CuZn3", "space_group": "P4/mmm", "property": "electric field gradients and quadrupole couplings", "method": {"name": "r²SCAN", "program": "dft", "known_error": "In our tests on 74 crystals, none a known magnet or with a U, 83 quadrupole couplings lay typically 10% from the measured ones, but small ones can be far off, and in four salts with nearly degenerate d orbitals Fe's Mössbauer splittings were mostly 1.6 to 3 times too large."}, "notes": ["The gradients are those of the magnetic state, whose order, uneven filling of the orbitals or slight distortion can give a site a gradient or an asymmetry that the structure's symmetry forbids.", "The remaining notes are on the crystal's structure and ground state.", "r²SCAN can give a metal moments that are too large, or that the real one lacks, and can choose the wrong order."], "caution": "Some of these results are doubtful; see the notes after them.", "values": {"sites": null}, "structure": {"cell": {"a": 3.525, "c": 14.076}, "sites": [["Ni", "1a", 0, 0, 0], ["Ni", "1b", 0, 0, 0.5], ["Ni", "2g", 0, 0, 0.2486], ["Ni", "4i", 0, 0.5, 0.1229], ["Ni", "4i", 0, 0.5, 0.3742], ["Cu", "1c", 0.5, 0.5, 0], ["Zn", "1d", 0.5, 0.5, 0.5], ["Zn", "2h", 0.5, 0.5, 0.2487]], "relaxed_in": "r²SCAN", "starting_structure": "a calculated one from the Alexandria database"}, "ground_state": {"method": "r²SCAN", "program": "dft", "energy_above_hull_meV_per_atom": 31, "magnetic_order": "ferromagnetic"}, "notes_on_the_results": {"notes": ["The gradients are for atoms at rest. Vzz is the tensor's principal value of largest size, in 10²¹ V/m², and η its asymmetry. C_Q is the size of eQVzz/h, for ⁶³Cu, which has spin 3/2 and Q = −220 mb (Stone, IAEA, INDC(NDS)-0833, 2021). A site's number counts its element's sites in the structure's order. None is given as a value, since a gradient at Cu didn't settle.", "The gradient at Cu didn't settle, since its Vzz of about −0.13 changes by 0.04 on a coarser mesh of k-points.", "Vzz at other sites: Ni1 +1.05, Ni2 −0.51, Ni3 −0.21, Ni4 +0.62, Ni5 −0.35, Zn1 −0.03, Zn2 −0.03.", "At another element's site that isn't called unsure, a coarser mesh of k-points may change the gradient by up to a quarter, or by 0.04 × 10²¹ V/m² where it is small."]}, "run_times": {"this_property": ["r²SCAN single point with electric field gradients, 2 runs (16 atoms, spin-polarised): 86 s (512 k-points) and 1.8 min (1,014 k-points) on 16 vCPUs (Intel Xeon)."]}}